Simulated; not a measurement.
{"formula": "Nb3WB4", "space_group": "Pm", "property": "electric field gradients and quadrupole couplings", "method": {"name": "r²SCAN", "program": "dft", "known_error": "In our tests on 74 crystals, 83 quadrupole couplings of various elements lay typically 10% from the measured ones, and within 25% four times in five, though small ones can be far off."}, "notes": ["The gradients are for atoms at rest. Vzz is the tensor's principal value of largest size. A coupling is the size of eQVzz/h, for the isotope's tabulated quadrupole moment Q (Stone, IAEA, INDC(NDS)-0833, 2021). A site's number counts its element's sites in the structure's order.", "Spin–orbit coupling is left out, which can move the gradients at and beside W. In our tests it moved some heavy elements' by next to nothing, and Bi's in Bi₂Se₃ by over half.", "We haven't compared a gradient at W with measurement, so the known error doesn't cover it."], "caution": "Some of these results are doubtful; see the notes after them.", "values": {"sites": {"Nb1": {"Vzz_1e21_V_per_m2": 2.39, "asymmetry": 0.68, "isotope": "93Nb", "quadrupole_coupling_size_MHz": 18.5, "highest_NQR_line_MHz": 2.96}, "Nb2": {"Vzz_1e21_V_per_m2": -1.5, "asymmetry": 0.71, "isotope": "93Nb", "quadrupole_coupling_size_MHz": 11.6, "highest_NQR_line_MHz": 1.85}, "Nb3": {"Vzz_1e21_V_per_m2": 3.94, "asymmetry": 0.64, "isotope": "93Nb", "quadrupole_coupling_size_MHz": 30.5, "highest_NQR_line_MHz": 4.9}, "W": {"Vzz_1e21_V_per_m2": -3.13, "asymmetry": 0.16}, "B1": {"Vzz_1e21_V_per_m2": -0.31, "asymmetry": 0.93, "Vzz_axis": "at 89° to its shortest bond (to B)", "isotope": "11B", "quadrupole_coupling_size_MHz": 0.305, "highest_NQR_line_MHz": 0.173}, "B2": {"Vzz_1e21_V_per_m2": -0.29, "asymmetry": 0.9, "Vzz_axis": "at 81° to its shortest bond (to B)", "isotope": "11B", "quadrupole_coupling_size_MHz": 0.282, "highest_NQR_line_MHz": 0.159}, "B3": {"Vzz_1e21_V_per_m2": -0.42, "asymmetry": 0.2, "Vzz_axis": "at 88° to its shortest bond (to B)", "isotope": "11B", "quadrupole_coupling_size_MHz": 0.411, "highest_NQR_line_MHz": 0.207}, "B4": {"Vzz_1e21_V_per_m2": -0.33, "asymmetry": 0.51, "Vzz_axis": "at 84° to its shortest bond (to B)", "isotope": "11B", "quadrupole_coupling_size_MHz": 0.324, "highest_NQR_line_MHz": 0.169}}}, "structure": {"cell": {"a": 4.642, "b": 3.156, "c": 6.072, "beta": 90.57}, "sites": [["Nb", "1a", 0, 0, 0], ["Nb", "1a", 0.2557, 0, 0.497], ["Nb", "1b", 0.5004, 0.5, 0.8477], ["W", "1b", 0.755, 0.5, 0.3482], ["B", "1a", 0.4842, 0, 0.1427], ["B", "1a", 0.7746, 0, 0.6352], ["B", "1b", 0.2801, 0.5, 0.2072], ["B", "1b", 0.9775, 0.5, 0.7025]], "relaxed_in": "r²SCAN", "starting_structure": "a guess, made by putting other elements into another crystal's structure, and relaxing or resizing it with learned potentials"}, "ground_state": {"method": "r²SCAN", "program": "dft", "energy_above_hull_meV_per_atom": 0, "magnetic_order": "none"}, "notes_on_the_results": {"notes": ["By Löwdin's projections, B1's p orbital along the axis of Vzz holds 0.93 electrons, and the two across it 0.86 each on average; B3's p orbital along the axis of Vzz holds 0.93 electrons, and the two across it 0.85 each on average; B4's p orbital along the axis of Vzz holds 0.93 electrons, and the two across it 0.85 each on average. These counts move charge from anions to cations, so they compare only between sites with like neighbours, and to about 0.03 electron. In our tests an imbalance of under 0.2 electron followed the gradient poorly.", "At Nb1, Nb2, Nb3 and W, a coarser mesh of k-points may change the gradient by up to a quarter, or by 0.04 × 10²¹ V/m² where it is small.", "Where the asymmetry is near 1, Vzz's sign and axis say little."]}, "run_times": {"this_property": ["r²SCAN single point with electric field gradients, 2 runs (8 atoms): 15 s (2,100 k-points) and 32 s (4,290 k-points) on 16 vCPUs (AMD EPYC).", "r²SCAN single point (8 atoms, 960 k-points): 11 s on 16 vCPUs (AMD EPYC).", "Together these used 15 vCPU-minutes."]}}